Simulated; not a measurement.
{"material": "amorphous Hf₀.₆Mg₀.₄O₁.₆ on monolayer MoTe₂", "family": "amorphous insulators on monolayer channels", "design": {"channel": "MoTe2", "host": "Hf", "guest": "Mg", "share": 0.4, "nitrogen": 0}, "what": "one cell of amorphous Hf₀.₆Mg₀.₄O₁.₆", "formula": "Hf24Mg16O64", "method": "Quenched from the melt with the learned potential PET-MAD, which also gave the vibrations, and relaxed with its cell in r²SCAN (our DFT code). The gap with vibrations is from one snapshot, so its difference from the gap at rest is noisy. A gap is at Γ. It passes over one filled level for every 20 anions, and up to as many empty ones that are spread over fewer than ten atoms. The optical permittivity is from r²SCAN in VASP.", "check_against_measurements": {"summary": "This method failed its check, against 20 barriers for holes by photoemission on MoS₂ and WS₂ of one or more layers. A change of insulator was 1.31 eV off (root mean square), where 0.5 was allowed and predicting no change gives 1.28. The values were 1.0 eV off, and the worst, one each of TiO₂ and ZnO, 2.5 eV. Three changes of channel on silica were 0.95 eV off, against 0.57. Six conduction edges by internal photoemission were from 0.4 eV too low to 1.4 eV too high. These figures are from before hydrogen was tethered to the anions in the melt. The channel's gap, which the barrier for electrons subtracts, is unchecked, as are the density, the permittivity and the bonds.", "properties": {}}, "caveats": ["By our own rule, a cell is partly crystallised if its cations' strongest Bragg peak is over half a perfect crystal's. Glassy ones have 0.15 to 0.4 of it, and some lie between.", "The hybrid's gaps of these glasses can miss those of real films by about 2 eV either way. Silica's is 9.9 eV against a measured 8.9 (Afanas'ev and Stesmans, 2000)."], "quench_ps": 13.8, "partly_crystallised": false, "density_g_cm3": 7.292, "optical_permittivity_zz": 3.642, "gap_ev": {"r2scan": 4.779, "hse06": 5.78, "dielectric_dependent_pbe0": 6.751, "dielectric_dependent_pbe0_with_vibrations": 6.158}, "cations": {"Hf": {"anions_around": 6.125, "median_bond_angstrom": 2.084}, "Mg": {"anions_around": 4.812, "median_bond_angstrom": 2.028}}, "largest_force_left_ev_angstrom": 0.02, "structure_from_learned_potential": {"lattice_angstrom": [[10.923, 0.0, 0.0], [0.0, 10.923, 0.0], [0.0, 0.0, 10.923]], "sites_fractional": [["O", 0.1745, 0.9028, 0.4065], ["O", 0.7425, 0.7879, 0.1671], ["Hf", 0.8398, 0.1615, 0.9381], ["O", 0.9888, 0.7269, 0.7598], ["Hf", 0.9988, 0.9648, 0.4272], ["Mg", 0.4458, 0.5147, 0.2545], ["O", 0.6863, 0.6002, 0.6308], ["O", 0.5017, 0.694, 0.2081], ["Mg", 0.9179, 0.4703, 0.4157], ["O", 0.3167, 0.3927, 0.211], ["O", 0.1876, 0.6839, 0.5913], ["Mg", 0.8683, 0.9267, 0.1088], ["Hf", 0.6519, 0.1919, 0.2276], ["O", 0.7259, 0.7369, 0.8806], ["O", 0.044, 0.949, 0.6263], ["Hf", 0.4791, 0.1805, 0.5083], ["Hf", 0.7927, 0.4641, 0.6955], ["O", 0.2226, 0.425, 0.5841], ["Mg", 0.3984, 0.5072, 0.9996], ["O", 0.4376, 0.2489, 0.6677], ["Hf", 0.6175, 0.6948, 0.0613], ["Mg", 0.2092, 0.0115, 0.0067], ["Hf", 0.0294, 0.3951, 0.9517], ["Hf", 0.8445, 0.7249, 0.3215], ["O", 0.0639, 0.125, 0.3528], ["Mg", 0.5181, 0.068, 0.0043], ["O", 0.2111, 0.1101, 0.1605], ["O", 0.4632, 0.7002, 0.5671], ["Mg", 0.1417, 0.2764, 0.4812], ["O", 0.922, 0.1099, 0.1037], ["O", 0.2827, 0.854, 0.0436], ["Mg", 0.3807, 0.0959, 0.7799], ["O", 0.7677, 0.5735, 0.0448], ["Hf", 0.8877, 0.6683, 0.934], ["O", 0.3129, 0.9381, 0.7104], ["O", 0.6493, 0.4823, 0.8312], ["Mg", 0.3999, 0.8071, 0.9145], ["Hf", 0.8223, 0.193, 0.62], ["O", 0.5145, 0.81, 0.7707], ["O", 0.8715, 0.0783, 0.7646], ["O", 0.1589, 0.7305, 0.2161], ["Hf", 0.3217, 0.248, 0.093], ["Hf", 0.3459, 0.5613, 0.5262], ["O", 0.5516, 0.0542, 0.8266], ["Hf", 0.3061, 0.3565, 0.7493], ["O", 0.6728, 0.2197, 0.0318], ["O", 0.4083, 0.5142, 0.7087], ["Hf", 0.063, 0.1085, 0.7446], ["O", 0.4852, 0.6437, 0.9317], ["O", 0.2245, 0.1917, 0.7364], ["O", 0.0214, 0.216, 0.8925], ["O", 0.8122, 0.283, 0.2759], ["Mg", 0.6141, 0.6505, 0.4694], ["Hf", 0.2672, 0.0344, 0.3205], ["O", 0.4918, 0.9944, 0.5079], ["O", 0.7245, 0.8921, 0.655], ["O", 0.349, 0.3527, 0.9342], ["O", 0.4763, 0.173, 0.1548], ["O", 0.5519, 0.8733, 0.015], ["Mg", 0.5765, 0.8713, 0.2517], ["O", 0.0611, 0.3745, 0.3437], ["O", 0.2634, 0.5838, 0.3629], ["O", 0.1157, 0.9669, 0.86], ["Hf", 0.1494, 0.7252, 0.033], ["Hf", 0.6908, 0.4104, 0.9938], ["O", 0.9209, 0.5121, 0.8288], ["O", 0.2215, 0.7154, 0.8524], ["O", 0.5, 0.5053, 0.4293], ["O", 0.0348, 0.5665, 0.0377], ["O", 0.304, 0.1722, 0.4363], ["Hf", 0.5468, 0.6284, 0.7505], ["O", 0.1073, 0.34, 0.111], ["Hf", 0.0805, 0.569, 0.6961], ["Hf", 0.1547, 0.5117, 0.2224], ["O", 0.1491, 0.4455, 0.8147], ["Hf", 0.6808, 0.9706, 0.4899], ["O", 0.6528, 0.1434, 0.5695], ["Hf", 0.1644, 0.842, 0.7316], ["O", 0.7701, 0.9904, 0.966], ["O", 0.5662, 0.2708, 0.3692], ["O", 0.7551, 0.565, 0.3755], ["Mg", 0.1242, 0.7203, 0.3985], ["O", 0.9333, 0.786, 0.4786], ["O", 0.3464, 0.109, 0.957], ["Mg", 0.6635, 0.4125, 0.413], ["O", 0.7901, 0.2943, 0.7803], ["O", 0.4003, 0.9259, 0.2725], ["O", 0.2715, 0.5872, 0.0876], ["O", 0.6629, 0.0288, 0.2969], ["Mg", 0.4404, 0.8663, 0.617], ["O", 0.0085, 0.2173, 0.5985], ["O", 0.9297, 0.8939, 0.2752], ["Hf", 0.9859, 0.2346, 0.2251], ["O", 0.5535, 0.4688, 0.1006], ["O", 0.8478, 0.0493, 0.4921], ["Hf", 0.6629, 0.9161, 0.8334], ["O", 0.9767, 0.8022, 0.0173], ["O", 0.7808, 0.3614, 0.5402], ["O", 0.9513, 0.5135, 0.5906], ["Mg", 0.3373, 0.7732, 0.2016], ["O", 0.6756, 0.8051, 0.4034], ["O", 0.9939, 0.6056, 0.3163], ["Mg", 0.8938, 0.8327, 0.6474], ["O", 0.8657, 0.3458, 0.0199]]}, "structure_after_r2scan": {"lattice_angstrom": [[10.891, 0.175, 0.021], [0.175, 11.096, 0.096], [0.021, 0.096, 10.739]], "sites_fractional": [["O", 0.1775, 0.901, 0.4076], ["O", 0.7429, 0.7856, 0.168], ["Hf", 0.8422, 0.1626, 0.9385], ["O", 0.9928, 0.7237, 0.7638], ["Hf", 0.9988, 0.9636, 0.4245], ["Mg", 0.4341, 0.5172, 0.2517], ["O", 0.6848, 0.6035, 0.629], ["O", 0.5036, 0.6954, 0.2174], ["Mg", 0.9162, 0.4714, 0.4123], ["O", 0.3157, 0.3854, 0.2167], ["O", 0.1866, 0.6832, 0.5902], ["Mg", 0.8688, 0.9243, 0.1058], ["Hf", 0.6478, 0.1897, 0.2226], ["O", 0.7303, 0.7401, 0.8913], ["O", 0.0422, 0.9485, 0.6251], ["Hf", 0.4797, 0.184, 0.5054], ["Hf", 0.7914, 0.465, 0.6938], ["O", 0.222, 0.4278, 0.5818], ["Mg", 0.4017, 0.5066, 0.993], ["O", 0.4405, 0.2498, 0.6671], ["Hf", 0.6189, 0.6886, 0.0674], ["Mg", 0.1977, 0.0128, 0.0111], ["Hf", 0.0321, 0.392, 0.949], ["Hf", 0.8457, 0.7263, 0.3254], ["O", 0.0588, 0.1219, 0.3506], ["Mg", 0.492, 0.0488, 0.0113], ["O", 0.2119, 0.1092, 0.1655], ["O", 0.4572, 0.7003, 0.5644], ["Mg", 0.143, 0.2784, 0.4826], ["O", 0.9313, 0.1049, 0.1011], ["O", 0.2822, 0.8574, 0.0453], ["Mg", 0.374, 0.0937, 0.7756], ["O", 0.7728, 0.5695, 0.0513], ["Hf", 0.8919, 0.6652, 0.9393], ["O", 0.308, 0.9396, 0.7036], ["O", 0.6499, 0.4864, 0.8335], ["Mg", 0.3986, 0.8055, 0.9143], ["Hf", 0.821, 0.1957, 0.617], ["O", 0.516, 0.8094, 0.7683], ["O", 0.8755, 0.0851, 0.7638], ["O", 0.1628, 0.739, 0.2182], ["Hf", 0.3149, 0.2485, 0.0923], ["Hf", 0.3464, 0.5611, 0.5259], ["O", 0.5403, 0.0477, 0.8333], ["Hf", 0.3075, 0.3558, 0.7474], ["O", 0.6801, 0.2287, 0.032], ["O", 0.4085, 0.5118, 0.7103], ["Hf", 0.0659, 0.1091, 0.7406], ["O", 0.4879, 0.6454, 0.934], ["O", 0.2227, 0.1974, 0.7261], ["O", 0.0251, 0.2179, 0.8883], ["O", 0.8067, 0.2793, 0.2742], ["Mg", 0.6098, 0.6502, 0.4611], ["Hf", 0.2675, 0.0352, 0.327], ["O", 0.4945, 0.9999, 0.5109], ["O", 0.7281, 0.8978, 0.6614], ["O", 0.3497, 0.3536, 0.9346], ["O", 0.4749, 0.1694, 0.1487], ["O", 0.5482, 0.8687, 0.0202], ["Mg", 0.5817, 0.8723, 0.2502], ["O", 0.0566, 0.3714, 0.3391], ["O", 0.2611, 0.5784, 0.361], ["O", 0.1133, 0.9656, 0.859], ["Hf", 0.1553, 0.7243, 0.0373], ["Hf", 0.6976, 0.4124, 0.9973], ["O", 0.9193, 0.5117, 0.8299], ["O", 0.2346, 0.7208, 0.8557], ["O", 0.5001, 0.5052, 0.4279], ["O", 0.0442, 0.5619, 0.0407], ["O", 0.3021, 0.1725, 0.4391], ["Hf", 0.5428, 0.6289, 0.748], ["O", 0.1153, 0.3328, 0.1067], ["Hf", 0.0781, 0.5678, 0.6902], ["Hf", 0.1536, 0.5041, 0.2217], ["O", 0.1511, 0.4493, 0.814], ["Hf", 0.6831, 0.973, 0.4909], ["O", 0.6534, 0.1456, 0.5669], ["Hf", 0.1654, 0.8408, 0.731], ["O", 0.7687, 0.9954, 0.9659], ["O", 0.5628, 0.2737, 0.3631], ["O", 0.7548, 0.5666, 0.3694], ["Mg", 0.1237, 0.7189, 0.3983], ["O", 0.9382, 0.7847, 0.4816], ["O", 0.3296, 0.1115, 0.9539], ["Mg", 0.6648, 0.4119, 0.3997], ["O", 0.7904, 0.2983, 0.7827], ["O", 0.4051, 0.9311, 0.2741], ["O", 0.2803, 0.5845, 0.0953], ["O", 0.6643, 0.0281, 0.294], ["Mg", 0.4392, 0.8668, 0.6117], ["O", 0.0059, 0.2179, 0.5927], ["O", 0.9268, 0.892, 0.2752], ["Hf", 0.982, 0.2347, 0.2201], ["O", 0.5564, 0.472, 0.1029], ["O", 0.848, 0.0498, 0.4923], ["Hf", 0.6595, 0.9148, 0.84], ["O", 0.9785, 0.7967, 0.0199], ["O", 0.7772, 0.3648, 0.5381], ["O", 0.9491, 0.5123, 0.5876], ["Mg", 0.3402, 0.7829, 0.2079], ["O", 0.6773, 0.8069, 0.4095], ["O", 0.9969, 0.6056, 0.3159], ["Mg", 0.8969, 0.835, 0.651], ["O", 0.8749, 0.3427, 0.0296]]}, "run_times": ["r²SCAN and HSE06 on the channel in our DFT code, 2 runs (3 to 12 atoms): 17 to 235 s each on 16 vCPUs (AMD EPYC, Intel Xeon).", "melt, quench and vibrations of the glass with PET-MAD, 6 runs (104 atoms): 1,534 to 2,556 s each on 4 vCPUs (AMD EPYC).", "r²SCAN relaxation of the glass in our DFT code, 6 runs (104 atoms): 89 to 651 s each on 16 vCPUs (AMD EPYC, Intel Xeon).", "levels of the glass in our DFT code, once with HSE06 and twice with dielectric-dependent PBE0, 6 runs (104 atoms): 507 to 1,567 s each on 16 vCPUs (AMD EPYC, Intel Xeon).", "melt and quench of the film with PET-MAD, 16 runs (160 atoms): 1,097 to 3,594 s each on 4 vCPUs (AMD EPYC, Intel Xeon).", "relaxation of the sheet on the film with PET-MAD and D3, 16 runs (196 atoms): 483 to 743 s each on 4 vCPUs (AMD EPYC).", "r²SCAN+rVV10 relaxation of the stack in our DFT code, 16 runs (196 atoms): 129 to 332 s each on 16 vCPUs (AMD EPYC, Intel Xeon)."]}